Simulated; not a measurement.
{"material": "amorphous SiO₂/largely crystalline HfO₂ with an oxide layer of 50% Ca and 50% Pr", "family": "dipole layers between amorphous silica and largely crystalline hafnia", "design": {"dopant": "Pr", "codopant": "Ca", "share": 50}, "added_cations_1e14_per_cm2": {"Ca": 3.63, "Pr": 3.63}, "method": "Learned potentials made this structure. NEP89 quenched the two films, and PET-MAD relaxed them, and then, with every mass set to 25 u, melted the middle of the stack at 5000 K, held it at 3200 K for 4.5 ps, cooled it to 1400 K in 9 ps and then to 100 K, and relaxed it. r²SCAN in our DFT code at 500 eV (PAW, Γ point, dipole correction) then relaxed it for up to 12 steps, towards 0.12 eV/Å. Atoms tagged 0 stayed where the potentials put them, and those tagged 2 moved as one body. The undoped stacks' and crystalline oxides' values were calculated beforehand in our DFT code, with the same PAW files. A threshold shift is the vacuum step of a blank, which is the same stack with a layer of HfO₂, less this stack's. The learned potential is poor for open 4f shells, so it melted La in place of Pr, and only the DFT relaxation tells the two apart. There Pr is trivalent, with its 4f electrons held in the core, so their levels are left out of the gap.", "check_against_measurements": "This method missed its check: for six elements, differences between mean shifts were 0.32 V off, where 0.25 was allowed and predicting no change gives 0.44. That supports a large change's direction, and not its size. The other quantities are unchecked. No measured shift was compared for Ca. No measured shift was compared for Pr.", "limits": "There is no silicon channel, gate metal or fixed charge, and the layer was put at the interface by hand. The potentials have no explicit long-range electrostatics. PET-MAD's energies favour large dipoles more than r²SCAN's do, so it probably exaggerates differences between layers. The slab's free faces can set its gap. The melt's height is fixed by an assumed volume for each oxide, which the added thickness mostly repeats.", "note": "This is one small glass. Its step scatters from glass to glass by 0.6 to 1.2 V, depending on the layer, so only the mean of many is a prediction. A state's shares are as our DFT code divides it among the atoms, and another division would give other shares.", "caution": "Some of these results are doubtful; see the notes after them.", "zero_of_the_shifts": "The blank only adds HfO₂ to HfO₂, which should shift nothing, yet its vacuum step lies 0.26 ± 0.05 V from that of the stack with no layer, for an unknown cause. So the zero of these shifts is unsure by about that much, and those from the blank were mostly more negative than the measured ones.", "threshold_shift_of_all_cells_V": {"mean": -0.807, "standard_error": 0.086, "cells": 125, "mean_from_the_stack_with_no_layer": -0.549}, "r2SCAN": {"vacuum_step_hafnia_less_silica_eV": -1.362, "slab_gap_eV": 3.583, "highest_filled_state_shares": {"O": 0.94, "Si": 0.02, "Hf": 0.0, "Ca": 0.0, "Pr": 0.04}, "lowest_empty_state_shares": {"O": 0.41, "Si": 0.0, "Hf": 0.59, "Ca": 0.0, "Pr": 0.0}, "threshold_shift_V": 0.394, "largest_force_left_eV_per_angstrom": 0.085, "dopants": {"Ca": {"effective_coordination_number": 4.48, "oxygen_bond_angstrom": 2.306, "share_of_its_oxygens_on_Si": 0.53, "share_of_its_oxygens_on_Hf": 0.42}, "Pr": {"effective_coordination_number": 4.76, "oxygen_bond_angstrom": 2.377, "share_of_its_oxygens_on_Si": 0.29, "share_of_its_oxygens_on_Hf": 0.65}}, "Si_O_Si_bridges": 43, "oxygens_on_one_Si": 10, "O_O_bonds": 0}, "structure_from_the_learned_potentials": {"cell_angstrom": [10.5, 10.5, 29.0], "elements": "O O O Si O O Si O O Si Si Si O O Si Si O Si O Si O Si Si Si O O Si O Si O O O Si Si O O Si O O Si O O Si O O O O O O O O O O Si O Si Si O O Si O O O O O O O O Si O O O O Hf Hf O O O O O O O O Hf Hf O O Hf O O O Hf O O O O Hf Hf O O O O Hf O Hf O O O Hf O Hf Hf O O O O O Hf Hf Hf O O O Hf Hf O O Hf O Hf O O O Hf O Hf O O O O Hf O Hf O O Ca O O O O O Pr Ca O Pr Pr Ca O Pr O Ca O", "tags": "011011110011110001000010000011011101011110111101000011001110011110001010212112212221211212111111112222111222212212111221122122111222221121122211111111111111111111", "positions_angstrom": [[9.99, 1.163, 5.271], [6.911, 1.159, 10.595], [4.965, 5.624, 12.461], [6.334, 0.602, 7.061], [10.394, 8.535, 9.204], [8.011, 9.422, 16.39], [8.272, 3.107, 14.021], [9.543, 7.054, 11.256], [8.33, 4.993, 7.764], [7.31, 4.896, 9.028], [9.508, 2.644, 9.018], [4.089, 8.926, 9.62], [8.295, 9.354, 10.455], [0.104, 3.521, 9.805], [10.016, 8.405, 7.652], [2.273, 7.023, 6.881], [2.165, 5.665, 5.983], [5.943, 4.491, 15.505], [5.89, 4.426, 8.347], [10.462, 2.546, 6.06], [2.137, 4.033, 8.052], [7.879, 7.685, 5.838], [5.481, 5.003, 11.053], [8.198, 4.75, 6.147], [9.816, 9.944, 7.151], [5.176, 10.099, 6.509], [4.969, 8.501, 6.731], [7.59, 0.715, 6.042], [6.559, 2.122, 11.801], [6.837, 5.685, 10.349], [8.616, 7.689, 7.275], [5.843, 3.453, 11.235], [1.652, 3.937, 9.605], [9.711, 8.521, 10.741], [2.608, 6.528, 8.406], [8.111, 3.408, 9.404], [9.007, 10.452, 5.826], [1.109, 2.516, 12.764], [4.235, 5.206, 10.055], [7.88, 0.236, 9.763], [2.46, 2.784, 10.415], [3.49, 7.952, 6.286], [3.779, 4.935, 13.387], [6.688, 5.782, 16.172], [9.293, 1.102, 9.536], [5.49, 1.235, 12.638], [8.546, 9.016, 5.074], [9.501, 4.136, 13.943], [6.987, 0.029, 8.426], [0.841, 7.789, 6.93], [8.214, 6.169, 5.304], [1.482, 3.083, 5.7], [3.452, 7.672, 10.537], [4.416, 0.077, 12.225], [6.249, 7.796, 5.993], [5.566, 3.624, 6.948], [3.036, 6.266, 9.904], [4.485, 4.988, 14.893], [0.248, 9.502, 11.534], [2.477, 4.132, 6.468], [10.492, 2.224, 7.643], [7.924, 2.453, 12.57], [4.842, 9.715, 10.895], [2.957, 9.835, 9.007], [5.575, 3.508, 16.718], [5.664, 2.043, 7.261], [4.088, 3.887, 6.32], [4.992, 8.235, 8.32], [2.516, 2.428, 12.044], [6.736, 4.058, 5.9], [1.76, 5.362, 10.444], [9.41, 3.754, 5.717], [3.554, 0.376, 21.912], [8.814, 0.6, 19.802], [2.142, 5.633, 22.397], [0.095, 2.262, 16.817], [4.716, 6.49, 18.277], [8.763, 2.134, 23.877], [8.764, 9.13, 23.878], [2.717, 5.586, 20.208], [1.027, 0.383, 22.112], [6.278, 3.884, 22.112], [0.705, 9.134, 23.924], [3.903, 10.48, 15.583], [10.058, 0.382, 23.504], [9.949, 5.54, 19.825], [10.002, 7.613, 18.131], [2.143, 9.133, 22.397], [2.51, 0.43, 18.123], [8.764, 5.634, 23.879], [8.069, 9.223, 20.189], [8.794, 3.916, 19.857], [2.321, 3.554, 18.195], [5.315, 0.692, 17.111], [2.588, 9.017, 15.725], [4.893, 9.166, 19.265], [6.439, 5.564, 18.237], [6.178, 2.324, 18.24], [8.806, 7.377, 21.92], [3.513, 9.131, 23.87], [8.806, 0.378, 21.921], [0.704, 2.134, 23.925], [3.603, 7.467, 19.652], [10.41, 7.604, 14.082], [1.138, 1.874, 18.454], [6.279, 0.385, 22.112], [3.553, 3.88, 21.914], [1.025, 3.883, 22.109], [4.806, 7.383, 23.499], [7.457, 5.678, 20.19], [7.394, 9.134, 22.405], [2.141, 2.134, 22.397], [7.291, 7.448, 18.265], [5.952, 2.133, 23.925], [5.39, 4.127, 19.248], [2.42, 7.458, 18.085], [7.53, 2.178, 20.287], [4.806, 0.382, 23.497], [10.058, 3.882, 23.503], [9.163, 0.633, 16.458], [2.322, 2.026, 20.307], [1.028, 7.382, 22.111], [6.279, 7.384, 22.114], [3.566, 3.68, 19.804], [4.806, 3.883, 23.498], [5.953, 5.632, 23.926], [0.003, 10.024, 15.632], [6.379, 9.394, 17.553], [2.406, 9.094, 20.301], [7.393, 2.134, 22.404], [3.511, 2.131, 23.868], [3.513, 5.634, 23.869], [0.706, 5.632, 23.924], [10.058, 7.382, 23.503], [10.102, 2.381, 19.743], [8.755, 7.334, 19.655], [3.555, 7.379, 21.912], [4.776, 1.83, 19.593], [0.266, 5.48, 16.132], [8.803, 3.881, 21.921], [7.393, 5.634, 22.406], [5.953, 9.135, 23.925], [3.634, 0.188, 19.752], [5.236, 8.761, 16.174], [2.984, 0.853, 11.874], [1.226, 0.211, 9.88], [7.772, 3.848, 18.158], [6.848, 3.859, 14.355], [8.498, 1.888, 15.072], [3.576, 3.401, 12.83], [4.095, 9.822, 13.612], [9.134, 7.158, 15.788], [0.159, 5.809, 12.631], [2.348, 5.595, 13.579], [1.033, 5.638, 18.168], [1.168, 9.444, 13.781], [1.159, 9.174, 17.51], [7.647, 0.811, 18.133], [1.12, 3.339, 14.99], [10.21, 0.189, 18.419], [3.808, 7.126, 16.157], [2.67, 1.424, 15.206]]}, "structure_after_r2SCAN": {"cell_angstrom": [10.5, 10.5, 29.0], "elements": "O O O Si O O Si O O Si Si Si O O Si Si O Si O Si O Si Si Si O O Si O Si O O O Si Si O O Si O O Si O O Si O O O O O O O O O O Si O Si Si O O Si O O O O O O O O Si O O O O Hf Hf O O O O O O O O Hf Hf O O Hf O O O Hf O O O O Hf Hf O O O O Hf O Hf O O O Hf O Hf Hf O O O O O Hf Hf Hf O O O Hf Hf O O Hf O Hf O O O Hf O Hf O O O O Hf O Hf O O Ca O O O O O Pr Ca O Pr Pr Ca O Pr O Ca O", "tags": "011011110011110001000010000011011101011110111101000011001110011110001010212112212221211212111111112222111222212212111221122122111222221121122211111111111111111111", "positions_angstrom": [[9.99, 1.163, 5.271], [6.872, 1.167, 10.53], [4.966, 5.606, 12.455], [6.334, 0.602, 7.061], [10.385, 8.53, 9.202], [8.08, 9.261, 16.298], [8.333, 2.997, 13.933], [9.538, 7.028, 11.229], [8.33, 4.993, 7.764], [7.31, 4.896, 9.028], [9.52, 2.636, 9.029], [4.097, 8.916, 9.614], [8.302, 9.36, 10.472], [0.137, 3.485, 9.819], [10.016, 8.405, 7.652], [2.273, 7.023, 6.881], [2.165, 5.665, 5.983], [6.039, 4.367, 15.412], [5.89, 4.426, 8.347], [10.462, 2.546, 6.06], [2.137, 4.033, 8.052], [7.879, 7.685, 5.838], [5.503, 4.997, 11.052], [8.198, 4.75, 6.147], [9.816, 9.944, 7.151], [5.176, 10.099, 6.509], [4.969, 8.501, 6.731], [7.59, 0.715, 6.042], [6.587, 2.096, 11.774], [6.847, 5.693, 10.345], [8.616, 7.689, 7.275], [5.889, 3.455, 11.248], [1.68, 3.906, 9.608], [9.71, 8.504, 10.741], [2.608, 6.528, 8.406], [8.132, 3.418, 9.408], [9.007, 10.452, 5.826], [1.149, 2.509, 12.707], [4.261, 5.208, 10.047], [7.878, 0.23, 9.76], [2.514, 2.757, 10.392], [3.49, 7.952, 6.286], [3.828, 4.846, 13.379], [6.848, 5.624, 16.071], [9.292, 1.095, 9.54], [5.54, 1.192, 12.632], [8.546, 9.016, 5.074], [9.536, 4.056, 13.907], [6.987, 0.029, 8.426], [0.841, 7.789, 6.93], [8.214, 6.169, 5.304], [1.482, 3.083, 5.7], [3.448, 7.664, 10.534], [4.463, 0.041, 12.201], [6.249, 7.796, 5.993], [5.566, 3.624, 6.948], [3.053, 6.254, 9.897], [4.571, 4.896, 14.863], [0.271, 9.468, 11.525], [2.477, 4.132, 6.468], [10.492, 2.224, 7.643], [8.01, 2.355, 12.473], [4.881, 9.69, 10.866], [2.958, 9.818, 9.01], [5.676, 3.382, 16.624], [5.664, 2.043, 7.261], [4.088, 3.887, 6.32], [4.992, 8.235, 8.32], [2.564, 2.385, 12.018], [6.736, 4.058, 5.9], [1.79, 5.335, 10.446], [9.41, 3.754, 5.717], [3.639, 0.216, 21.808], [8.884, 0.443, 19.696], [2.226, 5.472, 22.293], [0.136, 2.117, 16.734], [4.803, 6.351, 18.179], [8.847, 1.974, 23.773], [8.849, 8.97, 23.774], [2.79, 5.435, 20.103], [1.111, 0.223, 22.008], [6.362, 3.724, 22.008], [0.789, 8.973, 23.82], [3.94, 10.383, 15.54], [10.143, 0.222, 23.4], [10.006, 5.387, 19.738], [10.07, 7.461, 18.032], [2.227, 8.972, 22.294], [2.587, 0.28, 18.003], [8.848, 5.474, 23.775], [8.132, 9.067, 20.088], [8.865, 3.755, 19.757], [2.354, 3.425, 18.103], [5.388, 0.559, 17.029], [2.647, 8.891, 15.638], [4.966, 9.017, 19.173], [6.513, 5.403, 18.14], [6.246, 2.171, 18.151], [8.89, 7.217, 21.816], [3.597, 8.97, 23.766], [8.891, 0.218, 21.817], [0.789, 1.973, 23.821], [3.688, 7.32, 19.547], [10.493, 7.492, 14.024], [1.195, 1.72, 18.347], [6.363, 0.225, 22.008], [3.638, 3.72, 21.81], [1.11, 3.722, 22.005], [4.89, 7.222, 23.395], [7.518, 5.521, 20.081], [7.479, 8.973, 22.301], [2.225, 1.973, 22.293], [7.366, 7.292, 18.158], [6.037, 1.973, 23.821], [5.438, 3.973, 19.134], [2.499, 7.322, 17.992], [7.599, 2.022, 20.187], [4.89, 0.221, 23.394], [10.143, 3.722, 23.399], [9.211, 0.51, 16.365], [2.387, 1.857, 20.196], [1.112, 7.222, 22.007], [6.364, 7.224, 22.01], [3.624, 3.52, 19.7], [4.89, 3.722, 23.394], [6.037, 5.472, 23.822], [0.058, 9.925, 15.562], [6.453, 9.235, 17.452], [2.478, 8.943, 20.2], [7.477, 1.974, 22.3], [3.596, 1.97, 23.764], [3.598, 5.474, 23.765], [0.79, 5.471, 23.82], [10.143, 7.222, 23.399], [10.17, 2.227, 19.645], [8.815, 7.183, 19.55], [3.64, 7.218, 21.808], [4.836, 1.682, 19.502], [0.391, 5.325, 16.068], [8.888, 3.721, 21.817], [7.478, 5.473, 22.302], [6.037, 8.975, 23.821], [3.699, 0.036, 19.644], [5.282, 8.625, 16.102], [3.026, 0.811, 11.854], [1.228, 0.189, 9.872], [7.844, 3.685, 18.065], [6.88, 3.72, 14.225], [8.554, 1.773, 14.976], [3.656, 3.324, 12.799], [4.135, 9.736, 13.555], [9.197, 6.994, 15.753], [0.187, 5.748, 12.582], [2.38, 5.451, 13.614], [1.117, 5.518, 18.14], [1.232, 9.355, 13.731], [1.213, 9.027, 17.405], [7.724, 0.665, 18.032], [1.129, 3.283, 14.946], [10.286, 0.033, 18.334], [3.827, 7.005, 16.057], [2.702, 1.293, 15.12]]}, "notes_on_the_results": {"known_limit": "Where our DFT code holds a lanthanide's 4f shell in the core, it uses pslibrary's PAW files with an added f projector. That projector was set by agreement with VASP, so a repeat in VASP isn't wholly independent. "}, "run_times": ["melt and quench of 2 cells with the learned potential PET-MAD, 64 runs (162 atoms): 2,072 to 5,404 s each on 4 vCPUs (AMD EPYC, Intel Xeon).", "r²SCAN relaxation in our DFT code, 126 runs (162 atoms): 146 to 1,388 s each on 16 vCPUs (AMD EPYC, Intel Xeon).", "HSE06 single point in our DFT code, 4 runs (162 atoms): 453 to 1,267 s each on 16 vCPUs (AMD EPYC, Intel Xeon)."]}